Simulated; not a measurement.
{"formula": "Bi4Te3Se3", "space_group": "Cm", "property": "effective masses", "method": {"name": "r²SCAN+rVV10 without spin–orbit coupling or phonons, as the bare bands' conductivity masses, averaged over each edge's carriers at 300 K", "program": "The DFT code and BoltzTraP2 26.3.1", "known_error": "In our tests on two lead chalcogenides, of whose gaps spin–orbit coupling takes much, masses without it were about four times the measured ones or more."}, "notes": ["The layers lie in the bc plane.", "A carrier's mass is the harmonic mean over directions.", "The distance to the next band is the least at one k-point, among the states within 0.1 eV of the edge.", "Coordinates of k are in the reciprocal axes of the conventional cell.", "The remaining notes are on the crystal's structure and ground state.", "The ground state's two gaps alone don't show whether spin–orbit coupling has inverted the bands.", "Without spin–orbit coupling, the gap in r²SCAN+rVV10 of a compound of Pb, Bi or Po can be far wider than the real one, as it is in PbTe and Bi₂Te₃.", "With spin–orbit coupling a gap in r²SCAN+rVV10 is usually too narrow, unless the bands are inverted, so it needn't be nearer the real one than the gap without."], "caution": "Some of these results are doubtful; see the notes after them.", "values": {"electron_mass_mₑ": 0.16, "electron_masses_by_direction_mₑ": {"along b": 0.12, "along c": 0.12, "normal to the bc plane": 0.38}, "electron_mass_within_layers_mₑ": 0.12, "electron_density_of_states_mass_mₑ": 0.16, "effective_density_of_conduction_states_at_300_K_per_cm3": 1.6e+18, "conduction_bottom_at": "Γ", "distance_to_the_next_conduction_band_eV": 0.56, "hole_mass_mₑ": 0.25, "hole_masses_by_direction_mₑ": {"along b": 0.21, "at 26° from the normal to the ab plane": 0.25, "at 7° from [10−1]": 0.34}, "hole_mass_within_layers_mₑ": 0.23, "hole_density_of_states_mass_mₑ": 0.23, "effective_density_of_valence_states_at_300_K_per_cm3": 2.9e+18, "valence_top_at": "Γ", "distance_to_the_next_valence_band_eV": 0.65}, "structure": {"cell": {"a": 20.549, "b": 4.264, "c": 7.378, "beta": 96.98}, "sites": [["Bi", "2a", 0, 0, 0], ["Bi", "2a", 0.1828, 0, 0.3901], ["Bi", "2a", 0.4979, 0, 0.4997], ["Bi", "2a", 0.6821, 0, 0.8997], ["Te", "2a", 0.4124, 0, 0.8071], ["Te", "2a", 0.7687, 0, 0.5904], ["Te", "2a", 0.9117, 0, 0.3011], ["Se", "2a", 0.092, 0, 0.6976], ["Se", "2a", 0.2568, 0, 0.0873], ["Se", "2a", 0.5904, 0, 0.1982]], "relaxed_in": "r²SCAN+rVV10", "starting_structure": "a calculated one from the Alexandria database"}, "ground_state": {"method": "r²SCAN+rVV10", "program": "dft", "energy_above_hull_meV_per_atom": 1, "magnetic_order": "none"}, "notes_on_the_results": {"notes": ["Spin–orbit coupling, which is left out, takes much of HSE06's gap, so the real masses may be far from these, and even several times lighter.", "Spin–orbit coupling may invert these bands, which would make these masses false.", "With spin–orbit coupling the conduction bottom is at a point near k = (0.25, 0, −0.03), so the electrons' masses may differ from these.", "With spin–orbit coupling the valence top is at a point near k = (0.21, 0, −0.07), so the holes' masses may differ from these."]}, "run_times": {"this_property": ["r²SCAN+rVV10 single point with band energies, 6 runs (10 atoms, 100 k-points): from 12 s (bands at 51 k-points) to 41 s (bands at 229 k-points) on 16 vCPUs (AMD EPYC), summing to 3.0 min.", "BoltzTraP2, band interpolation and Boltzmann transport (10 atoms, 2 bands, 770 irreducible k-points): 29 s on 4 vCPUs (AMD EPYC).", "Together these used 50 vCPU-minutes."]}}